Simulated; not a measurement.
{"formula": "Al(TeO3)F", "space_group": "P2_1/c", "property": "band gap under pressure", "method": {"name": "r²SCAN, from cells of slightly less and more volume with the shape and atoms relaxed, at 0 K", "program": "dft", "known_error": "In our tests of r²SCAN on nine mostly stiff crystals without moments, the gap's dE/d ln V was on average 1.0 eV from the measured one and its dE/dP 7 meV per GPa, though a soft crystal's error per GPa can be many times that."}, "notes": ["The slopes leave out spin–orbit coupling, which can change them.", "The remaining notes are on the crystal's structure and ground state.", "The gap in r²SCAN is typically 20 to 30% too narrow, by our tests.", "With spin–orbit coupling a gap in r²SCAN is usually too narrow, so it needn't be nearer the real one than the gap without."], "caution": "Some of these results are doubtful; see the notes after them.", "structure": {"cell": {"a": 5.051, "b": 4.874, "c": 12.365, "beta": 106.39}, "sites": [["Al", "4e", 0.1043, 0.2466, 0.0669], ["Te", "4e", 0.3225, 0.1925, 0.8316], ["O", "4e", 0.0752, 0.0758, 0.696], ["O", "4e", 0.1102, 0.0627, 0.9296], ["O", "4e", 0.4507, 0.1245, 0.1504], ["F", "4e", 0.226, 0.5596, 0.0105]], "relaxed_in": "r²SCAN", "starting_structure": "a guess, made by putting other elements into another crystal's structure, and relaxing or resizing it with learned potentials"}, "values": {"gap_slope_with_pressure_meV_per_GPa": -4.9, "gap_slope_with_log_volume_eV": 0.41, "least_direct_gap_slope_with_log_volume_eV": 0.46, "hydrostatic_bulk_modulus_GPa": 84.1}, "ground_state": {"method": "r²SCAN", "program": "dft", "energy_above_hull_meV_per_atom": 0, "band_gap_eV": 4.61, "band_gap_with_spin_orbit_eV": 4.5, "magnetic_order": "none"}, "notes_on_the_results": {"notes": ["With 2% less and more volume (steps of 0.02 in ln V), and the shape and atoms relaxed, the pressure changes by +1.76 and −1.60 GPa, which is a bulk modulus of 84.1 GPa. Each 1% of volume changes a by 0.51%, b by 0.38% and c by 0.16%, and the angles too.", "The r²SCAN gap changes by −10 meV when squeezed and by +7 meV when stretched, so dE/d ln V is 0.41 eV and dE/dP is −4.9 meV per GPa.", "The least direct gap changes by −10 meV when squeezed and by +8 meV when stretched, so its dE/d ln V is 0.46 eV and its dE/dP is −5.4 meV per GPa.", "A slope of under 1 eV in the volume is within the method's error, so even its sign is unsure."]}, "run_times": {"this_property": ["r²SCAN relaxation in a fixed cell, 7 runs (24 atoms, 120 k-points): from 17 s (4 steps) to 29 s (5 steps) on 16 vCPUs (AMD EPYC), summing to 2.7 min.", "r²SCAN single point with band energies, 3 runs (24 atoms, bands at 44 k-points): from 8 s (40 k-points) to 8 s (32 k-points) on 16 vCPUs (AMD EPYC), summing to 24 s.", "Together these used 49 vCPU-minutes."]}}